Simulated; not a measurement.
{"formula": "B6C", "space_group": "R-3m", "property": "Seebeck coefficient against doping and temperature", "of": {"carriers": "electrons"}, "method": {"name": "Boltzmann equation at a constant relaxation time, on HSE06's bands with spin–orbit coupling", "program": "The DFT code and BoltzTraP2 26.3.1", "known_error": "In our tests on five undoped semimetals at 300 K, it had the wrong sign in two, and missed the measured coefficients by 8 to 79 μV/K, while it gave another, Fe₂VAl, a false gap of about 1 eV. In later tests with the DFT code on ScAs and WSi₂, whose bands overlap by over 1 eV, it had the right signs, and missed their small coefficients by up to 7 μV/K. Our only test on a doped crystal whose bands overlap by over 0.1 eV in r²SCAN was Cu₃SbSe₄, which is really a semiconductor, and there it missed measured coefficients by up to 370 μV/K. Our tests had bands that were fitted to HSE06's levels at fewer k-points."}, "notes": ["Each mass is that of one parabolic band with as many electrons and the same conductivity or Seebeck coefficient. Those are of the electrons alone, and count the undoped crystal's own among them.", "The values without an axis are for grains of all orientations side by side.", "While one sign of carrier conducts, the coefficient depends on how the relaxation time changes with energy, and not on its length. The second set of values has scattering in proportion to the density of states, which in doped crystals missed measurements by more, nearly always falling short, and sometimes had the wrong sign.", "Doping only moves the Fermi level in the static crystal's bands, which is crude at 10²¹ per cm³. Phonon drag and polarons are left out, and whether the crystal can be so doped or so heated isn't calculated."], "caution": "Some of these results are doubtful; see the notes after them.", "values": {"net_doping_per_cm3": [1e+18, 1e+19, 1e+20, 1e+21], "seebeck_coefficient_microvolt_per_K": {"300 K": [-64, -194, -78, null], "600 K": [-2, -26, -108, null], "900 K": [-2, -10, -70, null]}, "seebeck_coefficient_with_scattering_by_density_of_states_microvolt_per_K": {"300 K": [-264, -207, -65, null], "600 K": [-172, -167, -108, null], "900 K": [-139, -137, -115, null]}, "seebeck_coefficient_by_axis_microvolt_per_K": {"a": {"300 K": [-159, -214, -77, null], "600 K": [-77, -92, -116, null], "900 K": [-63, -68, -98, null]}, "c": {"300 K": [358, 24, -92, null], "600 K": [289, 268, -27, null], "900 K": [234, 226, 113, null]}}, "conductivity_over_relaxation_time_1e18_per_ohm_m_s": {"300 K": [0.5, 0.96, 7.7, null], "600 K": [4.2, 4.3, 8.3, null], "900 K": [9.9, 10, 12, null]}, "conductivity_over_relaxation_time_by_axis_1e18_per_ohm_m_s": {"a": {"300 K": [0.61, 1.3, 11, null], "600 K": [5.0, 5.3, 11, null], "900 K": [12, 12, 16, null]}, "c": {"300 K": [0.27, 0.24, 1.6, null], "600 K": [2.6, 2.4, 2.2, null], "900 K": [6.0, 5.9, 4.8, null]}}, "undoped_seebeck_coefficient_microvolt_per_K": {"300 K": -25, "600 K": 1, "900 K": -1}, "undoped_seebeck_coefficient_with_scattering_by_density_of_states_microvolt_per_K": {"300 K": -268, "600 K": -173, "900 K": -139}, "undoped_seebeck_coefficient_by_axis_microvolt_per_K": {"a": {"300 K": -133, "600 K": -75, "900 K": -62}, "c": {"300 K": 387, "600 K": 292, "900 K": 234}}, "undoped_conductivity_over_relaxation_time_1e18_per_ohm_m_s": {"300 K": 0.48, "600 K": 4.2, "900 K": 9.9}, "undoped_conductivity_over_relaxation_time_by_axis_1e18_per_ohm_m_s": {"a": {"300 K": 0.57, "600 K": 5.0, "900 K": 12}, "c": {"300 K": 0.3, "600 K": 2.6, "900 K": 6.1}}, "undoped_carriers_of_each_sign_per_cm3": {"300 K": 3.9e+18, "600 K": 3.7e+19, "900 K": 9.4e+19}, "fermi_level_above_the_conduction_band_bottom_eV": {"300 K": [-0.03, 0.0, 0.11, null], "600 K": [0.01, 0.02, 0.1, null], "900 K": [0.06, 0.07, 0.12, null]}, "conductivity_mass_in_electron_masses": {"300 K": [0.34, 0.35, 0.37, null], "600 K": [0.37, 0.37, 0.38, null], "900 K": [0.38, 0.38, 0.39, null]}, "seebeck_mass_in_electron_masses": {"300 K": [0.67, 0.67, 0.58, null], "600 K": [0.59, 0.59, 0.56, null], "900 K": [0.54, 0.54, 0.53, null]}, "highest_power_factor_over_relaxation_time_1e10_W_per_m_K2_s": {"300 K": 6.0, "600 K": 11, "900 K": 15}, "doping_at_that_power_factor_per_cm3": {"300 K": 4e+19, "600 K": 2e+20, "900 K": 3e+20}, "seebeck_coefficient_at_that_power_factor_microvolt_per_K": {"300 K": -139, "600 K": -95, "900 K": -80}, "with_a_coefficient_of_at_least_100_microvolt_per_K": {"highest_power_factor_over_relaxation_time_1e10_W_per_m_K2_s": {"600 K": 11}, "doping_at_that_power_factor_per_cm3": {"600 K": 1e+20}, "seebeck_coefficient_at_that_power_factor_microvolt_per_K": {"600 K": -101}}, "gap_of_these_bands_eV": 0.13}, "structure": {"cell": {"a": 5.541, "c": 12.218}, "sites": [["B", "18h", 0.1125, 0.8875, 0.3886], ["B", "18h", 0.1601, 0.8399, 0.1409], ["C", "6c", 0, 0, 0.1307]], "relaxed_in": "r²SCAN", "starting_structure": "a calculated one from the Open Quantum Materials Database"}, "ground_state": {"method": "r²SCAN", "program": "dft", "energy_above_hull_meV_per_atom": 54, "magnetic_order": "none"}, "notes_on_the_results": {"notes": ["HSE06's levels were calculated at every k-point. A rough fit to them, from r²SCAN's bands, served only to choose the first of those k-points.", "The bands have a gap of 0.13 eV, against an overlap of 0.41 eV in r²SCAN with spin–orbit coupling. A narrow gap or an overlap can change much with the method, and these results with it.", "Within 0.3 eV of their bottom, the conduction bands have minima at a point near k = (0, 0, 0.39) (2 valleys). Here k is in the reciprocal axes of the conventional cell. Valleys with a barrier of under 15 meV between them count as one. Where two bands cross, the interpolation can make the crossing look like a valley.", "The sums count the calculated bands' states within 1.2 eV of the band edges, with BoltzTraP2's limit on the Fermi function's argument (fd._FD_XMAX) set to 60. For the second set, our script finds the mean squared velocity at each energy in bins of 0.005 meV, on up to eight randomly shifted k-meshes.", "BoltzTraP2 interpolated the bands from 435 k-points that symmetry leaves distinct, and misses further points near the edges by about 2 meV. As a check, the sums were repeated with those further points in the interpolation, and on a coarser mesh of the interpolated bands, each time with other random shifts. That changes the given tables of Seebeck coefficients and conductivities by 2% or less, with a coefficient's size taken as at least 86 μV/K and at most 500.", "If the real crystal has a gap, even HSE06 may leave it too narrow or closed, since the structure was relaxed without one, which can move the bonds that set it.", "The undoped crystal's own electrons and holes change the coefficient by 10 μV/K or more up to 10¹⁹ per cm³ at 300 K, up to 10²⁰ at 600 K and up to 10²⁰ at 900 K, and the second set's often at heavier doping and lower temperature too. Those values hang on the gap, and on giving electrons and holes the same relaxation time.", "The undoped values hang on the gap, and the coefficient above all on the assumption that electrons and holes have the same relaxation time. At 600 K the two sets disagree even in its sign, so the bands alone don't settle it.", "A null Seebeck coefficient at one doping is where the Fermi level would lie over 0.5 eV beyond the gap, which wasn't calculated.", "The highest power factor is sought among the dopings of 10¹⁷ to 10²¹ per cm³ that give the coefficient the carriers' own sign, and leave the Fermi level within 0.5 eV of the gap. At 600 and 900 K its coefficient is under 100 μV/K in size, so the carriers' own conduction of heat would leave a poor thermoelectric."]}, "run_times": {"this_property": ["r²SCAN+SOC single point with band energies, 7 runs (14 atoms, 8×8×8 k-mesh): from 10 s (bands at 13 k-points) to 27 s (bands at 253 k-points) on 16 vCPUs (AMD EPYC), summing to 1.9 min.", "Gaussian-process model of a hybrid's correction to the bands, 5 runs: 2 s each on 4 vCPUs, summing to 10 s.", "HSE06+SOC single point with band energies, 4 runs (14 atoms, 4×4×4 k-mesh, light settings): from 33 s (bands at 20 k-points) to 53 s (bands at 28 k-points) on 16 vCPUs (AMD EPYC), summing to 3.1 min.", "HSE06+SOC single point with band energies, 4 runs (14 atoms, 4×4×4 k-mesh, light settings): from 52 s (bands at 19 k-points) to 6.6 min (bands at 243 k-points) on 16 vCPUs (Intel Xeon), summing to 15 min.", "BoltzTraP2, band interpolation and Boltzmann transport, 3 runs (14 atoms, 6 bands): from 34 s (467 irreducible k-points) to 56 s (435 irreducible k-points) on 4 vCPUs (Intel Xeon), summing to 2.1 min.", "BoltzTraP2, band interpolation and search for valleys (14 atoms, 6 bands, 435 irreducible k-points): 17 s on 4 vCPUs (Intel Xeon).", "Together these used 5.4 vCPU-hours."]}}